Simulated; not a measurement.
{"material": "amorphous SiO₂/largely crystalline HfO₂ with an oxide layer of 75% Nd and 25% Sm", "family": "dipole layers between amorphous silica and largely crystalline hafnia", "design": {"dopant": "Sm", "codopant": "Nd", "share": 75}, "added_cations_1e14_per_cm2": {"Nd": 5.44, "Sm": 1.81}, "method": "Learned potentials made this structure. NEP89 quenched the two films, and PET-MAD relaxed them, and then, with every mass set to 25 u, melted the middle of the stack at 5000 K, held it at 3200 K for 4.5 ps, cooled it to 1400 K in 9 ps and then to 100 K, and relaxed it. r²SCAN in our DFT code at 500 eV (PAW, Γ point, dipole correction) then relaxed it for up to 12 steps, towards 0.12 eV/Å. Atoms tagged 0 stayed where the potentials put them, and those tagged 2 moved as one body. The undoped stacks' and crystalline oxides' values were calculated beforehand in our DFT code, with the same PAW files. A threshold shift is the vacuum step of a blank, which is the same stack with a layer of HfO₂, less this stack's. The learned potential is poor for open 4f shells, so it melted La in place of Nd, and only the DFT relaxation tells the two apart. There Nd is trivalent, with its 4f electrons held in the core, so their levels are left out of the gap. The learned potential is poor for open 4f shells, so it melted Y in place of Sm, and only the DFT relaxation tells the two apart. There Sm is trivalent, with its 4f electrons held in the core, so their levels are left out of the gap.", "check_against_measurements": "This method missed its check: for six elements, differences between mean shifts were 0.32 V off, where 0.25 was allowed and predicting no change gives 0.44. That supports a large change's direction, and not its size. The other quantities are unchecked. No measured shift was compared for Nd. No measured shift was compared for Sm.", "limits": "There is no silicon channel, gate metal or fixed charge, and the layer was put at the interface by hand. The potentials have no explicit long-range electrostatics. PET-MAD's energies favour large dipoles more than r²SCAN's do, so it probably exaggerates differences between layers. The slab's free faces can set its gap. The melt's height is fixed by an assumed volume for each oxide, which the added thickness mostly repeats.", "note": "This is one small glass. Its step scatters from glass to glass by 0.6 to 1.2 V, depending on the layer, so only the mean of many is a prediction. A state's shares are as our DFT code divides it among the atoms, and another division would give other shares.", "caution": "Some of these results are doubtful; see the notes after them.", "zero_of_the_shifts": "The blank only adds HfO₂ to HfO₂, which should shift nothing, yet its vacuum step lies 0.26 ± 0.05 V from that of the stack with no layer, for an unknown cause. So the zero of these shifts is unsure by about that much, and those from the blank were mostly more negative than the measured ones.", "threshold_shift_of_all_cells_V": {"mean": -0.48, "standard_error": 0.07, "cells": 128, "mean_from_the_stack_with_no_layer": -0.215}, "r2SCAN": {"vacuum_step_hafnia_less_silica_eV": -1.58, "slab_gap_eV": 4.345, "highest_filled_state_shares": {"O": 0.95, "Si": 0.02, "Hf": 0.02, "Nd": 0.01, "Sm": 0.0}, "lowest_empty_state_shares": {"O": 0.53, "Si": 0.01, "Hf": 0.09, "Nd": 0.24, "Sm": 0.13}, "threshold_shift_V": 0.29, "largest_force_left_eV_per_angstrom": 0.104, "dopants": {"Nd": {"effective_coordination_number": 5.09, "oxygen_bond_angstrom": 2.376, "share_of_its_oxygens_on_Si": 0.42, "share_of_its_oxygens_on_Hf": 0.65}, "Sm": {"effective_coordination_number": 5.1, "oxygen_bond_angstrom": 2.307, "share_of_its_oxygens_on_Si": 0.0, "share_of_its_oxygens_on_Hf": 0.91}}, "Si_O_Si_bridges": 43, "oxygens_on_one_Si": 10, "O_O_bonds": 0}, "structure_from_the_learned_potentials": {"cell_angstrom": [10.5, 10.5, 30.0], "elements": "O Si O Si O O O Si Si Si Si O O O O O O O Si O O O O O O O O Si Si O O O Si Si Si Si O O O O O Si O Si Si O O Si O O O Si Si Si O O Si O O O O O O O O O O Si Si O O Si O O O Hf Hf O O O O Hf Hf O O Hf O O O Hf Hf O Hf O O O O O O Hf Hf Hf O Hf Hf O O O O O O O O O Hf Hf Hf O O O O Hf Hf O O O Hf O O Hf O Hf Hf O Hf O O O O Hf O O O O Nd Sm Nd O O Nd O Sm O Nd Nd Nd O O O O O O O O", "tags": "00011100100010000111001100100010110000110000111000011111110011111011111012211122112222122111112111222211121111111112222122222211112121212212222211111111111111111111", "positions_angstrom": [[5.39, 8.342, 6.066], [2.246, 3.444, 6.149], [2.34, 6.485, 8.133], [2.069, 8.788, 11.83], [9.137, 5.337, 10.879], [5.839, 9.665, 12.954], [1.194, 2.421, 5.432], [0.856, 8.887, 6.648], [7.914, 4.486, 10.294], [4.861, 2.137, 6.764], [2.404, 6.354, 6.504], [0.125, 1.775, 7.757], [9.636, 9.271, 10.77], [1.341, 10.381, 6.21], [5.27, 7.155, 8.381], [6.27, 3.005, 6.776], [5.158, 4.375, 8.624], [3.687, 3.393, 10.632], [1.182, 1.289, 11.564], [6.697, 4.853, 13.646], [3.773, 2.955, 5.857], [7.704, 4.504, 8.66], [6.896, 1.581, 12.601], [5.264, 6.864, 12.645], [3.962, 6.274, 6.136], [1.108, 8.76, 8.245], [2.379, 7.955, 10.464], [6.443, 4.4, 7.629], [5.823, 9.786, 6.679], [7.312, 9.922, 6.09], [7.594, 0.309, 10.494], [1.628, 7.661, 5.909], [6.712, 5.979, 12.517], [7.245, 1.773, 11.012], [0.986, 2.712, 8.737], [5.941, 8.342, 9.237], [6.418, 5.698, 6.636], [5.719, 9.681, 8.308], [1.817, 10.317, 11.513], [9.103, 0.272, 14.68], [4.353, 1.982, 8.315], [0.433, 1.247, 6.253], [5.031, 0.62, 6.206], [8.786, 10.09, 6.643], [10.428, 0.972, 14.122], [5.176, 8.546, 10.643], [3.476, 8.602, 12.692], [1.553, 7.498, 9.147], [9.752, 8.802, 6.38], [9.444, 0.815, 5.791], [1.853, 4.984, 5.814], [3.653, 2.709, 12.106], [0.169, 5.195, 10.4], [5.041, 8.44, 12.234], [10.325, 1.279, 12.491], [2.111, 2.298, 12.476], [5.579, 0.784, 13.102], [5.983, 2.368, 10.214], [0.121, 3.906, 9.384], [8.699, 10.322, 8.258], [7.529, 8.305, 9.524], [6.652, 5.203, 11.062], [1.301, 0.082, 14.289], [0.318, 6.608, 9.618], [1.305, 1.789, 10.044], [2.088, 3.343, 7.748], [1.225, 5.066, 11.593], [8.485, 9.651, 9.739], [4.756, 3.047, 9.454], [8.295, 2.969, 10.802], [5.098, 1.305, 14.549], [5.295, 6.881, 6.779], [6.242, 0.386, 20.924], [7.769, 0.533, 24.564], [7.441, 9.283, 22.751], [4.558, 5.922, 20.417], [7.617, 0.241, 19.256], [0.737, 7.636, 20.889], [10.21, 0.538, 24.513], [4.912, 9.29, 22.555], [5.406, 8.911, 15.929], [9.621, 1.062, 16.841], [1.078, 4.033, 23.04], [2.518, 4.032, 24.566], [4.959, 7.538, 24.513], [8.915, 5.784, 24.14], [0.834, 3.875, 20.911], [7.769, 4.033, 24.568], [2.192, 2.283, 22.752], [10.067, 2.379, 20.212], [5.026, 9.174, 20.466], [4.383, 1.255, 12.095], [5.588, 4.066, 15.085], [5.613, 4.043, 20.657], [2.519, 0.532, 24.566], [0.554, 1.915, 18.393], [6.014, 7.4, 20.933], [8.611, 1.905, 18.475], [7.441, 2.285, 22.752], [3.663, 5.783, 24.141], [3.664, 9.282, 24.14], [6.328, 4.035, 23.041], [7.729, 7.14, 17.248], [2.066, 7.622, 19.082], [10.408, 9.556, 20.497], [2.191, 9.283, 22.751], [8.91, 4.11, 19.862], [3.772, 0.247, 20.145], [0.169, 9.971, 17.01], [0.988, 0.79, 20.868], [5.973, 9.239, 18.673], [4.039, 3.703, 13.331], [3.865, 3.563, 16.151], [8.919, 9.038, 19.276], [4.818, 2.075, 20.391], [1.078, 0.534, 23.04], [8.915, 2.284, 24.141], [10.21, 4.039, 24.51], [10.164, 2.29, 22.556], [3.555, 7.807, 20.449], [7.77, 7.533, 24.565], [1.079, 7.534, 23.038], [8.914, 9.283, 24.14], [2.519, 7.532, 24.564], [10.163, 9.293, 22.554], [10.162, 5.792, 22.554], [2.289, 0.941, 18.86], [6.052, 1.775, 18.816], [8.981, 0.658, 20.672], [5.828, 7.525, 17.192], [2.191, 5.782, 22.751], [9.36, 8.276, 17.28], [6.328, 7.534, 23.04], [2.707, 5.66, 19.351], [6.328, 0.533, 23.039], [5.308, 5.931, 18.579], [7.442, 5.783, 22.754], [10.21, 7.538, 24.51], [3.124, 0.667, 17.038], [3.664, 2.282, 24.142], [4.914, 2.289, 22.557], [4.959, 4.037, 24.512], [4.96, 0.535, 24.512], [4.912, 5.792, 22.556], [1.752, 8.526, 15.503], [10.371, 5.635, 20.282], [9.261, 8.69, 13.04], [10.048, 7.978, 15.413], [8.009, 10.304, 17.186], [5.628, 0.483, 16.68], [6.769, 3.131, 16.302], [3.354, 5.456, 17.082], [5.299, 5.84, 15.99], [7.067, 3.943, 18.457], [2.728, 5.902, 13.006], [2.623, 1.986, 15.178], [0.164, 2.154, 15.267], [1.462, 9.528, 19.157], [3.28, 2.627, 19.356], [3.174, 7.685, 17.421], [1.081, 8.001, 12.832], [0.217, 7.032, 18.259], [7.796, 7.13, 12.697], [2.363, 6.194, 15.149]]}, "structure_after_r2SCAN": {"cell_angstrom": [10.5, 10.5, 30.0], "elements": "O Si O Si O O O Si Si Si Si O O O O O O O Si O O O O O O O O Si Si O O O Si Si Si Si O O O O O Si O Si Si O O Si O O O Si Si Si O O Si O O O O O O O O O O Si Si O O Si O O O Hf Hf O O O O Hf Hf O O Hf O O O Hf Hf O Hf O O O O O O Hf Hf Hf O Hf Hf O O O O O O O O O Hf Hf Hf O O O O Hf Hf O O O Hf O O Hf O Hf Hf O Hf O O O O Hf O O O O Nd Sm Nd O O Nd O Sm O Nd Nd Nd O O O O O O O O", "tags": "00011100100010000111001100100010110000110000111000011111110011111011111012211122112222122111112111222211121111111112222122222211112121212212222211111111111111111111", "positions_angstrom": [[5.39, 8.342, 6.066], [2.246, 3.444, 6.149], [2.34, 6.485, 8.133], [2.062, 8.724, 11.817], [9.136, 5.333, 10.88], [5.834, 9.602, 12.892], [1.194, 2.421, 5.432], [0.856, 8.887, 6.648], [7.918, 4.472, 10.29], [4.861, 2.137, 6.764], [2.404, 6.354, 6.504], [0.125, 1.775, 7.757], [9.639, 9.25, 10.749], [1.341, 10.381, 6.21], [5.27, 7.155, 8.381], [6.27, 3.005, 6.776], [5.158, 4.375, 8.624], [3.628, 3.345, 10.557], [1.157, 1.199, 11.48], [6.649, 4.745, 13.594], [3.773, 2.955, 5.857], [7.704, 4.504, 8.66], [6.845, 1.566, 12.581], [5.162, 6.758, 12.593], [3.962, 6.274, 6.136], [1.108, 8.76, 8.245], [2.405, 7.891, 10.46], [6.443, 4.4, 7.629], [5.823, 9.786, 6.679], [7.312, 9.922, 6.09], [7.588, 0.305, 10.483], [1.628, 7.661, 5.909], [6.632, 5.899, 12.495], [7.247, 1.77, 11.001], [0.986, 2.712, 8.737], [5.941, 8.342, 9.237], [6.418, 5.698, 6.636], [5.719, 9.681, 8.308], [1.792, 10.231, 11.424], [8.989, 0.091, 14.424], [4.353, 1.982, 8.315], [0.433, 1.247, 6.253], [5.031, 0.62, 6.206], [8.786, 10.09, 6.643], [10.333, 0.809, 13.943], [5.158, 8.499, 10.634], [3.457, 8.554, 12.692], [1.553, 7.498, 9.147], [9.752, 8.802, 6.38], [9.444, 0.815, 5.791], [1.853, 4.984, 5.814], [3.609, 2.632, 12.006], [0.17, 5.194, 10.39], [5.021, 8.36, 12.22], [10.278, 1.233, 12.349], [2.1, 2.162, 12.444], [5.538, 0.707, 12.995], [5.989, 2.383, 10.208], [0.121, 3.906, 9.384], [8.699, 10.322, 8.258], [7.527, 8.303, 9.515], [6.627, 5.154, 11.028], [1.163, -0.146, 14.103], [0.309, 6.612, 9.614], [1.343, 1.756, 9.997], [2.088, 3.343, 7.748], [1.246, 5.017, 11.549], [8.483, 9.645, 9.734], [4.763, 3.043, 9.438], [8.305, 2.958, 10.803], [4.971, 1.184, 14.432], [5.295, 6.881, 6.779], [6.067, 0.099, 20.652], [7.59, 0.243, 24.285], [7.262, 8.993, 22.472], [4.375, 5.652, 20.152], [7.448, -0.055, 19.011], [0.593, 7.4, 20.612], [10.03, 0.248, 24.234], [4.733, 8.999, 22.276], [5.218, 8.683, 15.635], [9.452, 0.848, 16.621], [0.899, 3.743, 22.76], [2.339, 3.742, 24.287], [4.78, 7.247, 24.234], [8.735, 5.493, 23.86], [0.681, 3.529, 20.642], [7.59, 3.743, 24.289], [2.012, 1.993, 22.473], [9.866, 2.082, 19.978], [4.847, 8.902, 20.194], [4.363, 1.185, 11.967], [5.472, 3.836, 14.91], [5.455, 3.748, 20.403], [2.34, 0.242, 24.287], [0.382, 1.671, 18.147], [5.84, 7.126, 20.648], [8.43, 1.613, 18.284], [7.262, 1.994, 22.473], [3.484, 5.492, 23.862], [3.485, 8.991, 23.86], [6.149, 3.744, 22.762], [7.471, 6.96, 16.943], [1.93, 7.416, 18.81], [10.234, 9.275, 20.22], [2.012, 8.993, 22.472], [8.732, 3.819, 19.587], [3.582, -0.016, 19.889], [-0.038, 9.737, 16.765], [0.813, 0.511, 20.592], [5.759, 9.001, 18.388], [4.01, 3.66, 13.183], [3.738, 3.252, 15.939], [8.741, 8.748, 19.006], [4.63, 1.794, 20.122], [0.898, 0.243, 22.761], [8.736, 1.993, 23.862], [10.03, 3.748, 24.231], [9.984, 2.0, 22.276], [3.391, 7.536, 20.193], [7.59, 7.243, 24.286], [0.9, 7.243, 22.759], [8.735, 8.993, 23.861], [2.339, 7.241, 24.285], [9.984, 9.002, 22.275], [9.983, 5.502, 22.275], [2.112, 0.691, 18.603], [5.862, 1.494, 18.554], [8.799, 0.34, 20.445], [5.534, 7.28, 16.898], [2.012, 5.491, 22.472], [9.125, 8.04, 16.987], [6.149, 7.243, 22.761], [2.437, 5.42, 19.156], [6.149, 0.242, 22.76], [5.134, 5.584, 18.339], [7.262, 5.492, 22.474], [10.031, 7.248, 24.231], [2.976, 0.367, 16.791], [3.485, 1.992, 23.862], [4.734, 1.999, 22.278], [4.78, 3.747, 24.233], [4.78, 0.244, 24.233], [4.733, 5.502, 22.277], [1.552, 8.319, 15.363], [10.295, 5.351, 19.908], [9.242, 8.519, 12.96], [9.856, 7.772, 15.151], [7.816, 10.069, 16.915], [5.458, 0.216, 16.488], [6.667, 2.939, 16.142], [3.035, 5.115, 16.854], [5.023, 5.608, 15.735], [6.846, 3.643, 18.304], [2.757, 5.853, 12.9], [2.539, 1.673, 14.966], [0.1, 1.938, 15.121], [1.289, 9.288, 18.872], [3.116, 2.383, 19.074], [3.131, 7.481, 17.221], [1.075, 7.892, 12.784], [0.117, 6.848, 17.878], [7.641, 7.108, 12.657], [2.137, 6.065, 14.976]]}, "notes_on_the_results": {"known_limit": "Where our DFT code holds a lanthanide's 4f shell in the core, it uses pslibrary's PAW files with an added f projector. That projector was set by agreement with VASP, so a repeat in VASP isn't wholly independent. "}, "run_times": ["melt and quench of 2 cells with the learned potential PET-MAD, 64 runs (164 atoms): 2,916 to 4,838 s each on 4 vCPUs (AMD EPYC, Intel Xeon).", "r²SCAN relaxation in our DFT code, 128 runs (164 atoms): 154 to 1,115 s each on 16 vCPUs (AMD EPYC, Intel Xeon).", "HSE06 single point in our DFT code, 4 runs (164 atoms): 474 to 1,267 s each on 16 vCPUs (AMD EPYC, Intel Xeon)."]}